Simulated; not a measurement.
{"formula": "AgZnGa2", "space_group": "Pmna", "property": "orbital make-up of the electronic states", "method": {"name": "r²SCAN, with Löwdin's projections of the states", "program": "our DFT code", "known_error": "In our tests on 61 crystals, our DFT code and VASP agreed within 0.05 eV on a centre and 1 point on a share nine times in ten, but another choice of orbitals often changes a share by 10 to 60% of itself, and typically moves a centre by 0.1 eV, or by 0.3 for an early metal's d and 0.7 for a metal's p."}, "notes": ["Our DFT code projects the states on free atoms' orbitals, made orthogonal by Löwdin's method, and our own script averages over energy, so counts and shares are approximate.", "A shell's centre is the mean energy of the middle 80% of its filled states, over all its element's atoms, and its marks are the means around their 10% and 90% points. Its count includes its share of the bonds, so a formally empty shell has one too.", "In our tests against measurement (in arXiv:1505.05245 and arXiv:2007.11150), r²SCAN put the d states of Zn and Cd 1.6 to 3.2 eV too high.", "Energies are from the Fermi level, and states are counted down to −12 eV, or −17 for Zn 3d, Ga 4s and Ga 4p. A shell may have gaps between its marks, so its centre is a mean and needn't be a level. Weight in a distant band can pull a mark far out, and the centre too.", "Densities of states are of both spins, and are converged to about 5%, except beside narrow peaks and in dips. Those at the Fermi level are averaged over about 0.1 eV, so beside a steep edge they take in its tail.", "The rest of the states lies in shells that aren't named, such as most elements' outer s, or in no orbital, as between the atoms. Most metals' empty p shells aren't projected on, so their neighbours' counts and shares take in part of that weight."], "structure": {"cell": {"a": 9.06, "b": 4.586, "c": 3.292}, "sites": [["Ag", "2a", 0, 0, 0], ["Zn", "2c", 0.5, 0.5, 0], ["Ga", "4g", 0.25, 0.2544, 0.25]], "relaxed_in": "r²SCAN", "starting_structure": "a calculated one from the Alexandria database"}, "values": {"filled_shells": {"Ag 4d": {"electrons_per_atom": 9.8, "centre_eV": -5.5, "lower_mark_eV": -6.6, "upper_mark_eV": -4.4}, "Zn 3d": {"electrons_per_atom": 10.0, "centre_eV": -7.84, "lower_mark_eV": -8.1, "upper_mark_eV": -7.4}, "Ga 4s": {"electrons_per_atom": 1.3, "centre_eV": -6.17, "lower_mark_eV": -10.0, "upper_mark_eV": -1.5}, "Ga 4p": {"electrons_per_atom": 2.4, "centre_eV": -3.95, "lower_mark_eV": -8.5, "upper_mark_eV": -0.8}}, "states_at_the_fermi_level_per_eV_per_atom": 0.3, "mean_states_per_eV_per_atom_in_ranges_from_the_fermi_level": {"−1.5 to 0 eV": 0.3, "−0.3 to 0 eV": 0.29, "0 to 0.3 eV": 0.28, "0 to 1.5 eV": 0.3}, "shares_at_the_fermi_level_percent": {"Ga 4p": 47, "Ga 4s": 17, "Ag 4d": 4, "Zn 3d": 1, "the rest": 31}, "states_at_the_fermi_level_per_eV_per_atom_of_its_element": {"Ag 4d": 0.053, "Zn 3d": 0.009, "Ga 4s": 0.1, "Ga 4p": 0.28}}, "ground_state": {"method": "r²SCAN", "program": "our DFT code", "energy_above_hull_meV_per_atom": 106, "magnetic_order": "none"}, "notes_on_the_results": {"notes": ["Within 1.5 eV of the Fermi level the density of states, per eV and atom and averaged over about 0.1 eV, is highest (0.38) at the lower end of that range. Within 1.5 eV of the Fermi level it is lowest (0.27) at −0.95 eV."]}, "run_times": {"this_property": ["Our DFT code, r²SCAN single point with density of states (8 atoms, 352 k-points, 2,240-point k-mesh for the density of states): 24 s on 16 vCPUs (AMD EPYC)."]}}